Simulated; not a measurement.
{"formula": "ScB12C2", "space_group": "Imma", "property": "magnetic moments under pressure", "method": {"name": "r²SCAN, from cells of slightly less and more volume with the shape and atoms relaxed, at 0 K", "program": "dft", "known_error": "In our tests of r²SCAN on three strongly magnetic metals, the net moment's fall with pressure was within 12% of the measured one in two of them, but three times too small in YFe₂, and in 29 crystals whose d ln m/d ln V was 1 or more, another meta-GGA found no magnetic order in half, and typically differed by a factor of two in the rest."}, "caution": "The crystal's structure or ground state is in some doubt; see the notes after the results.", "structure": {"cell": {"a": 5.579, "b": 9.894, "c": 7.922}, "sites": [["Sc", "4e", 0, 0.25, 0.1494], ["B", "8h", 0, 0.0966, 0.6787], ["B", "8h", 0, 0.1672, 0.4732], ["B", "16j", 0.1632, 0.0608, 0.3396], ["B", "16j", 0.2388, 0.0858, 0.948], ["C", "8h", 0, 0.1632, 0.869]], "relaxed_in": "r²SCAN", "starting_structure": "a guess, made by putting other elements into another crystal's structure, and relaxing or resizing it with learned potentials"}, "values": {"log_moment_slope_with_log_volume": null, "hydrostatic_bulk_modulus_GPa": 244}, "ground_state": {"method": "r²SCAN", "program": "dft", "energy_above_hull_meV_per_atom": 5, "magnetic_order": "antiferromagnetic"}, "notes_on_the_results": {"notes": ["With 2% less and more volume (steps of 0.02 in ln V), and the shape and atoms relaxed, in the same magnetic order, the pressure changes by +5.06 and −4.69 GPa, which is a bulk modulus of 244 GPa. Each 1% of volume changes a by 0.35%, b by 0.36% and c by 0.29%.", "The moments are too weak for a slope, at 0.039 μB per atom. From the squeezed cell to the stretched one, the integral of the spin density's size is 0.037, 0.039 and 0.041 μB per atom.", "The remaining notes are on the crystal's structure and ground state.", "DFT often gives a metal weak moments that the real one lacks, so this one's may not be real.", "The ground state's Fermi level lies about 1.5 eV above a gap of about 0.8 eV, with 4 electrons between them for every 60 atoms."]}, "run_times": {"this_property": ["r²SCAN relaxation in a fixed cell, 6 runs (60 atoms, 200 k-points, spin-polarised): from 32 s (2 steps) to 70 s (5 steps) on 16 vCPUs (AMD EPYC), summing to 4.8 min."]}}